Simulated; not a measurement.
{"formula": "Cs2BiGaBr6", "space_group": "I4/m", "property": "refractive index and optical absorption", "method": {"name": "r²SCAN+rVV10 by independent particles, moved to HSE06's gap, without excitons, local fields, phonons or spin–orbit coupling", "program": "dft", "known_error": "In our test on PbTe, whose gap spin–orbit coupling nearly closes, this method falsely made it a solar cell of 28% efficiency."}, "notes": ["If p, d or f levels of Bi form a band edge, spin–orbit coupling mixes them, which can shrink the spread between polarisations.", "The onsets share the error of HSE06's gap. In our tests on 56 compounds of Tl, Pb or Bi, HSE06 without spin–orbit coupling missed the measured gap by 0.5 eV on average, and was usually too wide.", "The remaining notes are on the crystal's structure and ground state.", "The ground state's two gaps alone don't show whether spin–orbit coupling has inverted the bands.", "Without spin–orbit coupling, the gap in r²SCAN+rVV10 of a compound of Pb, Bi or Po can be far wider than the real one, as it is in PbTe and Bi₂Te₃.", "With spin–orbit coupling a gap in r²SCAN+rVV10 is usually too narrow, unless the bands are inverted, so it needn't be nearer the real one than the gap without."], "caution": "Some of these results are doubtful; see the notes after them.", "values": {"refractive_index_at_long_wavelengths": 2.46, "electronic_permittivity": 6.04, "refractive_index_at_589_nm": 2.99, "refractive_index_at_589_nm_by_polarisation": {"across c": 2.95, "along c": 3.06}, "birefringence_at_long_wavelengths": 0.062, "birefringence_at_589_nm": 0.109, "abbe_number": null, "onset_of_direct_absorption_at_1_per_μm_eV": 1.15, "onset_above_band_gap_eV": 0.1, "onset_of_direct_absorption_at_10_per_μm_eV": 2.08, "direct_absorption_at_589_nm_per_μm": 11, "efficiency_of_an_ideal_solar_cell_0.5_μm_thick_by_direct_absorption_percent": 29.3}, "structure": {"cell": {"a": 8.038, "c": 11.497}, "sites": [["Cs", "4d", 0, 0.5, 0.25], ["Bi", "2a", 0, 0, 0], ["Ga", "2b", 0, 0, 0.5], ["Br", "4e", 0, 0, 0.2485], ["Br", "8h", 0.2168, 0.2808, 0]], "relaxed_in": "r²SCAN+rVV10", "starting_structure": "a calculated one from the Open Quantum Materials Database"}, "ground_state": {"method": "r²SCAN+rVV10", "program": "dft", "energy_above_hull_meV_per_atom": 81, "magnetic_order": "none"}, "notes_on_the_results": {"notes": ["Spin–orbit coupling takes much of HSE06's gap, so this spectrum, which lacks it, may be far from the real one.", "Every transition is moved up by 0.23 eV, which makes the least direct gap 1.04 eV, as in HSE06. That is also its band gap.", "The transition across r²SCAN+rVV10's least direct gap, at Γ, is allowed: its Kane energy 2|p|²/m is 3.41 eV, as a mean over polarisations (0.00 across c and 10 along c). Another strong transition lies only 0.10 eV higher, and isn't counted.", "Some polarisation reaches 1 per μm at 1.07 eV, and at 1.17 eV all of them do, a spread of 0.10 eV. By axis, it is first reached at 1.17 eV across c and 1.07 eV along c.", "Up to 8 eV, the mean ε₂, smoothed by 0.1 eV, has peaks of 7.2 at 3.0 eV and 4.4 at 4.9 eV.", "Light of 589 nm lies above the direct gap, so the index there is the real part of a complex one, which we haven't tested and which can change fast with the wavelength. The mean index doesn't rise from 656 nm to 486, where it is 2.83 and 2.60, so it has no Abbe number.", "Sunlight (AM1.5G) offers 46.1 mA/cm² above the band gap of 1.04 eV, of which a film 500 nm thick on a mirror, with no reflection at its front, absorbs 42.5. With only the radiative loss of a perfect absorber with that gap, a film's efficiency would be 29.3%.", "Spin–orbit coupling, which is left out, leaves little or no band gap, and may move the onsets too. A solar cell's efficiency could be far from this one."]}, "run_times": {"this_property": ["HSE06 single point with band energies (10 atoms, 4×4×4 k-mesh, bands at 1 k-point): 27 s on 16 vCPUs (Intel Xeon).", "r²SCAN+rVV10 single point with independent-particle optics (10 atoms, 108 k-points, 54-point k-mesh for the optics, 107 bands, k·p interpolation between the k-points): 62 s on 4 vCPUs (Intel Xeon).", "r²SCAN+rVV10 single point with independent-particle optics (10 atoms, 108 k-points, 1 k-point for the optics, 18 empty bands): 47 s on 4 vCPUs (Intel Xeon).", "Together these used 14 vCPU-minutes."]}}